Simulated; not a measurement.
{"material": "amorphous SiO₂", "defect": "Rh in place of Si", "method": "These results are calculated by density functional theory, in the hybrid HSE06 unless a key names another functional. The film is modelled by 6 periodic cells, with no surface, which were chosen from 12 for a low energy, a wide gap and few dangling bonds. First the learned potential PET-MAD-S 1.6 quenched them from the melt at about 80 K/ps, with springs to keep hot anions from pairing. r²SCAN then aged each by keeping whichever of over 100 local disturbances lowered it, and r²SCAN+rVV10 relaxed it to zero stress. Plain r²SCAN then relaxed its atoms once more. Each site is a random Si atom of a cell. The film only relaxes about the defect, and isn't melted or annealed with it, so an impurity that was there during growth may be bonded otherwise. Our plane-wave PAW DFT code relaxed each charge at fixed volume and spin, first in r²SCAN (500 eV) from distorted starts and from the neighbouring charges' structures, and then in HSE06 (450 eV) from the best of those, at the k-point (¼, ¼, ¼), with Γ too for the band edges. Spin–orbit coupling and zero-point motion are left out. Charged cells have Kumagai and Oba's correction, and vertical levels that of Gake et al., both in our own code, with the film's dielectric constants from perturbation theory in r²SCAN, at Γ in one to three of its cells.", "known_error": "In our tests, mostly on vacancies, H and main-group guests in oxides and nitrides, a site's thermodynamic level in HSE06 moved by 0.05 eV in VASP at the same structures (root mean square), by 0.2 in a cell four times as large, and by 0.2 with 60% more starts, which moved a mean of six sites by 0.1. Most hardly moved, and a few by 1 eV or more. Those starts moved HSE06's vertical levels by 0.4 eV, and formation energies in both HSE06 and r²SCAN by 0.2, apart from two sites in Si₃N₄. Where we compared them, HSE06's gaps of such cells lay from about 1.5 eV under measured ones (SiO₂ and AlN) to about 1 over (Nb₂O₅), so whether a level near an edge is in a real film's gap isn't settled.", "check_against_measurements": "In HSE06, eleven vertical levels in amorphous oxides were 0.9 eV from measured absorption, photoemission and detrapping energies (root mean square), which misses our bar of 0.6, though an absorption also has the attraction that these leave out. The error in a change was 1.2 eV, against 2.1 for predicting none. HSE06's thermodynamic levels in two silicate glasses failed against redox potentials in melts: under 80% of pairs were in order, and changes were worse than predicting none. A melt compensates each charge and these cells don't, and the errors follow the defect's charge, by about 1 eV for each unit.", "warnings": ["Some of these results are doubtful; see the notes after them."], "definitions": "A level is the Fermi level at which two relaxed charges are equal in energy, whatever barrier lies between them. A vertical level keeps the atoms of its first charge, and has no attraction between electron and hole. Each method's edges are its own highest filled and lowest empty levels of the same cell with nothing added. They can be tail states, and they and the film's own traps can lie on the miscoordinated atoms that a fast quench leaves. U is the level at which a charge gains an electron less that at which it loses one. It is given only at sites where every carrier is on or beside the defect, and the spin on the Rh changes in both steps with no bond between anions made or broken, so its mean needn't be the difference of the mean levels. A carrier counts as spread if under about half of it lies in a sphere of 15 atoms' volume. So small a cell can't hold a shallow, hydrogen-like state. A state with no unpaired electron is spin-restricted. Each method has its own state of each charge, which is the lowest that it found, except that one with a spread carrier has to be 0.7 eV lower to count, and one with a carrier trapped elsewhere 0.5 eV. Charges that weren't tried can be lower, as the film itself can trap further carriers. A bond is any contact within 0.45 Å of the covalent radii's sum that no third atom bridges at over 80°. Formation energies have the Fermi level at the method's own valence edge, and exchange atoms with fcc Rh and Si. They leave out what the glass itself gained, where undoing the defect shows a gain. If the Rh held all the change, its formal valence would be the charge plus 4. An atom's spin or share is that in its Voronoi cell.", "charges_tried": ["+1", "0", "−1", "−2"], "charges_left_out_as_too_large_for_the_cell": ["−3"], "site": "4 of 6", "place_angstrom": [8.23, 4.77, 2.11], "bonds_of_the_Si_that_was_there_in_r2scan": "O at 1.61, O at 1.62, O at 1.62, O at 1.63 Å", "the_host_cells_atoms_by_number_of_bonds_in_r2scan": {"O": {"2": 72}, "Si": {"4": 36}}, "structure_before_relaxing_made_from_the_r2scan_host": {"lattice_angstrom": [[11.41, 0.223, 0.147], [0.223, 12.046, -0.093], [0.147, -0.094, 12.041]], "positions_angstrom": {"O1": [6.45, 6.72, 9.76], "O2": [2.23, 5.91, 9.3], "O3": [4.02, 2.93, 5.45], "O4": [10.4, 8.56, 7.47], "O5": [5.74, 7.65, 3.22], "O6": [7.11, 5.96, 4.76], "O7": [0.32, 7.21, 5.34], "O8": [8.82, 6.35, 10.98], "O9": [1.37, 2.46, 5.57], "O10": [2.19, 7.84, 0.59], "O11": [10.82, 7.59, 9.81], "O12": [8.54, 3.82, 3.38], "O13": [9.56, 9.75, 0.67], "O14": [0.62, 6.13, 2.06], "O15": [2.11, 3.49, 10.1], "O16": [2.99, 0.72, 0.73], "O17": [9.32, 1.79, 11.4], "O18": [7.53, 3.39, 10.34], "O19": [2.1, 5.39, -0.1], "O20": [8.38, 8.29, 9.2], "O21": [4.98, 0.57, 4.84], "O22": [0.73, 9.84, 1.33], "O23": [10.17, 10.09, 9.67], "O24": [11.16, 5.97, 7.54], "O25": [3.62, 11.52, 2.97], "O26": [10.0, 3.88, 6.52], "O27": [7.49, 8.54, 4.92], "O28": [10.43, 8.42, 2.69], "O29": [8.2, 3.86, 0.78], "O30": [3.13, 5.92, 2.19], "O31": [2.86, -0.24, 10.22], "O32": [2.95, 11.1, 7.57], "O33": [11.42, 5.29, 10.76], "O34": [10.65, 7.32, 0.34], "O35": [8.27, 2.16, 5.46], "O36": [7.47, 8.48, 11.68], "O37": [3.11, 10.21, 0.08], "O38": [9.35, 5.94, 2.15], "O39": [6.85, 1.59, 12.06], "O40": [8.44, 2.44, 8.03], "O41": [0.8, 11.22, 8.96], "O42": [5.89, 10.27, 3.75], "O43": [2.76, 7.3, 4.4], "O44": [5.35, 11.64, 11.32], "O45": [9.19, 6.81, 5.99], "O46": [11.1, 11.71, 11.49], "O47": [2.26, 4.69, 4.49], "O48": [6.73, 4.58, 8.16], "O49": [2.59, 4.38, 7.09], "O50": [1.54, 11.88, 5.49], "O51": [7.61, 9.15, 2.22], "O52": [5.39, 0.44, 1.81], "O53": [3.8, 2.08, 2.99], "O54": [6.28, 2.6, 3.87], "O55": [11.81, 1.99, 10.95], "O56": [10.29, 11.2, 2.79], "O57": [11.46, 3.49, 8.66], "O58": [3.84, 10.42, 5.31], "O59": [6.74, 5.4, 2.25], "O60": [1.11, 9.35, 10.81], "O61": [11.14, 1.33, 4.03], "O62": [2.44, 7.03, 6.97], "O63": [10.72, 1.42, 1.46], "O64": [1.68, 9.3, 5.96], "O65": [4.7, 5.42, 4.09], "O66": [1.8, 1.4, 8.53], "O67": [9.22, 4.8, 8.84], "O68": [4.54, 5.96, 8.07], "O69": [8.6, 1.27, 3.06], "O70": [7.46, 11.13, 0.4], "O71": [6.77, 7.05, 7.12], "O72": [10.57, 1.37, 6.57], "Si73": [7.89, 2.45, 3.93], "Si74": [3.82, 0.72, 2.11], "Si75": [6.12, 0.23, 0.39], "Si76": [1.97, 6.35, 1.17], "Si77": [8.0, 2.65, 11.69], "Si78": [2.95, 5.78, 7.85], "Si79": [3.76, 11.54, 11.54], "Si80": [0.41, 1.15, 5.37], "Si81": [2.25, 11.88, 8.77], "Si82": [7.95, 3.77, 8.85], "Si83": [1.83, 7.72, 5.65], "Si84": [2.46, 10.69, 6.08], "Si85": [10.61, 7.2, 6.61], "Si86": [1.05, 2.46, 9.49], "Si87": [10.56, 6.99, 1.92], "Si88": [4.66, 11.19, 4.19], "Si89": [10.52, 4.55, 7.9], "Si90": [2.54, 3.59, 5.66], "Si91": [7.95, 9.63, 0.71], "Si92": [9.93, 8.66, 9.0], "Si93": [10.43, 6.55, 10.97], "Si94": [10.15, 0.79, 2.86], "Si95": [11.5, 10.68, 10.33], "Si96": [10.6, 9.87, 1.92], "Si97": [6.05, 6.09, 3.54], "Si98": [10.74, 1.23, 11.89], "Si99": [1.75, 9.32, 0.18], "Si100": [3.17, 5.84, 3.8], "Si101": [6.7, 8.92, 3.54], "Si102": [7.73, 7.46, 10.43], "Si103": [1.66, 4.98, 10.49], "Si104": [4.8, 2.09, 4.31], "Si105": [9.32, 2.41, 6.65], "Si106": [7.63, 7.13, 5.74], "Si107": [6.13, 6.09, 8.27], "Rh108": [8.23, 4.77, 2.11]}}, "gap_in_hse06_ev": 7.47, "gap_in_r2scan_ev": 6.37, "levels": [{"charges": "+1/0", "above_valence_edge_in_hse06_ev": 1.21, "below_conduction_edge_in_hse06_ev": 6.27, "above_valence_edge_in_r2scan_ev": 0.75}, {"charges": "0/−1", "above_valence_edge_in_hse06_ev": 3.4, "below_conduction_edge_in_hse06_ev": 4.07, "above_valence_edge_in_r2scan_ev": 2.81}, {"charges": "−1/−2", "above_valence_edge_in_hse06_ev": 6.01, "below_conduction_edge_in_hse06_ev": 1.46, "above_valence_edge_in_r2scan_ev": 5.18}], "vertical_levels": [{"from_charge": "+1", "to_charge": "0", "above_valence_edge_in_hse06_ev": 2.16, "below_conduction_edge_in_hse06_ev": 5.31}, {"from_charge": "0", "to_charge": "+1", "above_valence_edge_in_hse06_ev": 0.26, "below_conduction_edge_in_hse06_ev": 7.22}, {"from_charge": "0", "to_charge": "−1", "above_valence_edge_in_hse06_ev": 4.54, "below_conduction_edge_in_hse06_ev": 2.93}, {"from_charge": "−1", "to_charge": "0", "above_valence_edge_in_hse06_ev": 2.36, "below_conduction_edge_in_hse06_ev": 5.11}, {"from_charge": "−1", "to_charge": "−2", "above_valence_edge_in_hse06_ev": 7.31, "below_conduction_edge_in_hse06_ev": 0.16}, {"from_charge": "−2", "to_charge": "−1", "above_valence_edge_in_hse06_ev": 4.81, "below_conduction_edge_in_hse06_ev": 2.66}], "u_by_charge_in_hse06_ev": {"0": 2.19, "−1": 2.61}, "states_in_hse06": [{"charge": "+1", "unpaired_electrons": 2, "carriers": "on or beside the defect", "lowest_of_the_charges_tried_at_fermi_levels": "below 1.21 eV", "formation_energy_in_r2scan_ev": 8.4, "correction_included_in_hse06_ev": 0.51, "bonds_of_the_added_Rh": "O at 1.80, O at 1.81, O at 1.84, O at 1.85 Å", "atoms_with_most_spin": [{"atom": "Rh108", "spin": 1.02}, {"atom": "O29", "spin": 0.38, "from_the_added_atom_angstrom": 1.8, "bonds": "Si at 1.68, Rh at 1.84 Å"}, {"atom": "O38", "spin": 0.34, "from_the_added_atom_angstrom": 1.9, "bonds": "Si at 1.65, Rh at 1.85 Å"}, {"atom": "O59", "spin": 0.1, "from_the_added_atom_angstrom": 1.8, "bonds": "Si at 1.69, Rh at 1.81 Å"}], "other_minima": [{"uncorrected_energy_over_this_in_hse06_ev": 0.19, "unpaired_electrons": 0}, {"uncorrected_energy_over_this_in_hse06_ev": 0.63, "unpaired_electrons": 4}], "unpaired_electrons_tried_in_either_method": [0, 2, 4], "starts": {"HSE06": 9, "r²SCAN": 17}, "largest_force_ev_per_angstrom": 0.025, "relaxed_positions_of_atoms_that_moved_over_0.15_angstrom": {"O1": [6.46, 6.56, 9.83], "O4": [10.27, 8.43, 7.54], "O5": [5.65, 7.74, 3.46], "O8": [8.83, 6.18, 11.02], "O10": [1.98, 7.88, 0.56], "O12": [8.67, 3.75, 3.32], "O17": [9.54, 2.32, 11.62], "O18": [7.44, 3.24, 10.31], "O20": [8.33, 8.23, 9.36], "O22": [0.69, 10.0, 1.32], "O25": [3.95, 11.51, 2.79], "O27": [7.53, 8.47, 5.08], "O28": [10.61, 8.5, 2.78], "O29": [7.43, 3.51, 0.89], "O34": [10.49, 7.27, 0.46], "O36": [7.5, 8.23, 11.86], "O38": [9.35, 6.13, 2.53], "O39": [7.28, 1.02, 11.64], "O42": [6.1, 10.34, 3.88], "O44": [5.36, 11.46, 11.27], "O45": [9.21, 6.64, 6.0], "O46": [10.76, 11.85, 11.33], "O51": [7.7, 8.89, 2.41], "O52": [5.52, 0.79, 1.55], "O55": [11.96, 1.92, 11.01], "O59": [6.61, 5.7, 2.16], "O60": [0.96, 9.51, 10.83], "O67": [9.17, 4.66, 8.88], "O70": [7.2, 10.81, 0.68], "O71": [6.83, 6.91, 7.18], "Si74": [3.96, 0.79, 1.98], "Si75": [6.17, 0.03, 0.29], "Si77": [7.95, 2.46, 11.61], "Si87": [10.63, 7.06, 2.04], "Si91": [7.93, 9.41, 0.89], "Si95": [11.37, 10.8, 10.27], "Si97": [5.97, 6.18, 3.65], "Si101": [6.76, 8.9, 3.72], "Si102": [7.72, 7.3, 10.53], "Rh108": [8.18, 4.81, 1.95]}}, {"charge": "0", "unpaired_electrons": 1, "carriers": "on or beside the defect", "lowest_of_the_charges_tried_at_fermi_levels": "above 1.21 eV and below 3.40 eV", "formation_energy_in_r2scan_ev": 9.16, "bonds_of_the_added_Rh": "O at 1.83, O at 1.85, O at 1.91, O at 1.91 Å", "atoms_with_most_spin": [{"atom": "Rh108", "spin": 0.6}, {"atom": "O29", "spin": 0.15, "from_the_added_atom_angstrom": 1.9, "bonds": "Si at 1.61, Rh at 1.91 Å"}, {"atom": "O38", "spin": 0.15, "from_the_added_atom_angstrom": 1.9, "bonds": "Si at 1.60, Rh at 1.91 Å"}, {"atom": "O59", "spin": 0.1, "from_the_added_atom_angstrom": 1.8, "bonds": "Si at 1.65, Rh at 1.83 Å"}], "other_minima": [{"uncorrected_energy_over_this_in_hse06_ev": 0.19, "unpaired_electrons": 3}, {"uncorrected_energy_over_this_in_hse06_ev": 1.14, "unpaired_electrons": 5}], "unpaired_electrons_tried_in_either_method": [1, 3, 5], "starts": {"HSE06": 3, "r²SCAN": 15}, "largest_force_ev_per_angstrom": 0.034, "relaxed_positions_of_atoms_that_moved_over_0.15_angstrom": {"O1": [6.48, 6.55, 9.85], "O4": [10.27, 8.41, 7.55], "O5": [5.66, 7.72, 3.47], "O7": [0.32, 7.14, 5.48], "O8": [8.85, 6.18, 11.05], "O10": [2.05, 7.89, 0.53], "O11": [10.78, 7.61, 9.96], "O17": [9.56, 2.28, 11.49], "O18": [7.42, 3.2, 10.33], "O20": [8.34, 8.24, 9.39], "O22": [0.71, 9.99, 1.27], "O24": [11.12, 5.88, 7.67], "O25": [3.99, 11.48, 2.73], "O27": [7.53, 8.45, 5.11], "O28": [10.64, 8.51, 2.78], "O29": [7.5, 3.31, 0.98], "O31": [2.93, -0.34, 10.12], "O34": [10.55, 7.27, 0.47], "O36": [7.5, 8.21, 11.89], "O38": [9.44, 6.1, 2.59], "O39": [7.34, 0.95, 11.59], "O42": [6.1, 10.32, 3.9], "O44": [5.39, 11.45, 11.24], "O45": [9.2, 6.62, 6.02], "O46": [10.83, 11.83, 11.32], "O51": [7.72, 8.88, 2.44], "O52": [5.54, 0.82, 1.5], "O55": [12.01, 1.89, 11.0], "O58": [3.8, 10.47, 5.13], "O59": [6.58, 5.66, 2.16], "O60": [1.01, 9.48, 10.78], "O67": [9.17, 4.61, 8.92], "O70": [7.17, 10.78, 0.71], "O71": [6.84, 6.91, 7.21], "Si74": [3.98, 0.79, 1.95], "Si75": [6.2, 0.02, 0.27], "Si77": [7.96, 2.43, 11.64], "Si82": [7.9, 3.61, 8.86], "Si85": [10.58, 7.07, 6.7], "Si87": [10.63, 7.04, 2.08], "Si89": [10.5, 4.44, 8.0], "Si91": [7.93, 9.39, 0.92], "Si95": [11.41, 10.78, 10.25], "Si101": [6.77, 8.88, 3.74], "Si102": [7.73, 7.29, 10.56], "Si106": [7.66, 6.99, 5.82], "Rh108": [8.19, 4.83, 1.91]}}, {"charge": "−1", "unpaired_electrons": 0, "carriers": "on or beside the defect", "lowest_of_the_charges_tried_at_fermi_levels": "above 3.40 eV and below 6.01 eV", "formation_energy_in_r2scan_ev": 11.97, "correction_included_in_hse06_ev": 0.32, "bonds_of_the_added_Rh": "O at 1.88, O at 1.89, O at 2.00, O at 2.00 Å", "other_minima": [{"uncorrected_energy_over_this_in_hse06_ev": 0.18, "unpaired_electrons": 2}, {"uncorrected_energy_over_this_in_hse06_ev": 0.78, "unpaired_electrons": 4}], "unpaired_electrons_tried_in_either_method": [0, 2, 4], "starts": {"HSE06": 3, "r²SCAN": 19}, "largest_force_ev_per_angstrom": 0.049, "relaxed_positions_of_atoms_that_moved_over_0.15_angstrom": {"O1": [6.48, 6.54, 9.85], "O4": [10.28, 8.41, 7.57], "O5": [5.69, 7.7, 3.45], "O7": [0.31, 7.15, 5.49], "O8": [8.85, 6.17, 11.04], "O10": [1.98, 7.88, 0.53], "O11": [10.78, 7.61, 9.99], "O16": [3.07, 0.65, 0.62], "O17": [9.5, 2.28, 11.49], "O18": [7.39, 3.19, 10.29], "O20": [8.33, 8.22, 9.4], "O22": [0.72, 10.05, 1.24], "O24": [11.12, 5.88, 7.68], "O25": [4.0, 11.46, 2.74], "O27": [7.56, 8.45, 5.1], "O28": [10.72, 8.55, 2.78], "O29": [7.34, 3.27, 0.94], "O30": [3.15, 6.09, 2.18], "O34": [10.54, 7.27, 0.5], "O36": [7.51, 8.2, 11.89], "O38": [9.33, 6.28, 2.67], "O39": [7.3, 0.93, 11.5], "O42": [6.09, 10.29, 3.94], "O44": [5.37, 11.42, 11.21], "O45": [9.2, 6.61, 6.06], "O46": [10.79, 11.84, 11.32], "O51": [7.73, 8.96, 2.44], "O52": [5.54, 0.75, 1.47], "O55": [11.96, 1.91, 11.0], "O58": [3.79, 10.47, 5.15], "O59": [6.58, 5.59, 2.14], "O60": [0.99, 9.5, 10.77], "O67": [9.16, 4.61, 8.9], "O70": [7.2, 10.76, 0.63], "O71": [6.83, 6.92, 7.21], "Si74": [4.0, 0.76, 1.94], "Si75": [6.2, 0.0, 0.21], "Si77": [7.89, 2.44, 11.65], "Si82": [7.89, 3.6, 8.84], "Si85": [10.57, 7.07, 6.71], "Si87": [10.58, 7.05, 2.13], "Si91": [7.95, 9.39, 0.91], "Si95": [11.38, 10.79, 10.25], "Si101": [6.78, 8.86, 3.74], "Si102": [7.74, 7.27, 10.57], "Si106": [7.66, 6.98, 5.81], "Rh108": [8.27, 4.79, 1.84]}}, {"charge": "−2", "unpaired_electrons": 1, "carriers": "on or beside the defect", "lowest_of_the_charges_tried_at_fermi_levels": "above 6.01 eV", "formation_energy_in_r2scan_ev": 17.15, "correction_included_in_hse06_ev": 1.48, "bonds_of_the_added_Rh": "O at 2.00, O at 2.04, O at 2.05, O at 2.06 Å", "atoms_with_most_spin": [{"atom": "Rh108", "spin": 0.83}], "other_minima": [{"uncorrected_energy_over_this_in_hse06_ev": 0.33, "unpaired_electrons": 3}], "unpaired_electrons_tried_in_either_method": [1, 3], "starts": {"HSE06": 2, "r²SCAN": 14}, "largest_force_ev_per_angstrom": 0.044, "relaxed_positions_of_atoms_that_moved_over_0.15_angstrom": {"O4": [10.31, 8.41, 7.58], "O5": [5.63, 7.85, 3.52], "O8": [8.82, 6.17, 10.96], "O10": [1.92, 7.85, 0.48], "O11": [10.76, 7.63, 10.03], "O12": [8.94, 3.62, 3.42], "O16": [3.1, 0.62, 0.68], "O17": [9.41, 2.22, 11.52], "O18": [7.41, 3.3, 10.32], "O20": [8.32, 8.23, 9.35], "O22": [0.73, 10.04, 1.25], "O25": [3.99, 11.48, 2.85], "O27": [7.61, 8.49, 5.07], "O28": [10.75, 8.51, 2.78], "O29": [7.25, 3.25, 1.0], "O30": [3.12, 6.12, 2.16], "O34": [10.45, 7.19, 0.54], "O36": [7.52, 8.22, 11.85], "O38": [9.3, 6.29, 2.81], "O39": [7.13, 1.02, 11.4], "O42": [6.15, 10.4, 4.02], "O44": [5.34, 11.37, 11.21], "O45": [9.18, 6.62, 6.05], "O46": [10.76, 11.83, 11.33], "O51": [7.66, 9.06, 2.39], "O52": [5.58, 0.61, 1.51], "O53": [3.95, 2.05, 2.91], "O59": [6.48, 5.87, 1.98], "O60": [0.98, 9.51, 10.76], "O69": [8.56, 1.11, 3.1], "O70": [7.34, 10.81, 0.43], "Si74": [4.05, 0.73, 1.99], "Si75": [6.2, 0.0, 0.15], "Si77": [7.81, 2.49, 11.69], "Si87": [10.53, 6.99, 2.17], "Si88": [4.83, 11.26, 4.22], "Si91": [7.97, 9.41, 0.85], "Si93": [10.4, 6.5, 11.13], "Si95": [11.35, 10.79, 10.27], "Si97": [6.01, 6.23, 3.43], "Si101": [6.78, 8.94, 3.74], "Si102": [7.71, 7.28, 10.53], "Rh108": [8.21, 4.78, 1.97]}}], "notes_on_the_results": {"warnings": ["HSE06 often shares a hole between two O in silica, as at five of our six sites of Al there, where spin resonance finds it on one."]}}